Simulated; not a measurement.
{"formula": "SbCl3F6", "space_group": "Cmce", "property": "Bader charges", "method": {"name": "r²SCAN+rVV10, with Bader's analysis of the density", "program": "our DFT code", "known_error": "In our tests on over 100 crystals, our DFT code's and VASP's mean charges of an element differed by 0.01 e in the median, and by about 0.3 e at most, in perchlorates, where our DFT code's match a calculation with all the electrons."}, "notes": ["Sites are numbered by element in the order of the structure's list, and are given only where an element's atoms differ by 0.05 e or more.", "A Bader charge is not an oxidation state: in a salt it's usually smaller, and in an alloy it also counts how the atoms share the space.", "Our own script averages the atoms' charges, and gives any maximum of the density on a bond between two like atoms of a non-metal or metalloid to those atoms.", "The values leave out spin–orbit coupling.", "The remaining notes are on the crystal's structure and ground state.", "In a crystal of molecules, the gap in r²SCAN+rVV10 was typically 35 to 45% narrower than by G₀W₀ in our tests."], "structure": {"cell": {"a": 10.387, "b": 11.102, "c": 12.037}, "sites": [["Sb", "8f", 0, 0.2049, 0.0585], ["Cl", "8e", 0.25, 0.4411, 0.25], ["Cl", "16g", 0.1616, 0.0466, 0.3594], ["F", "8f", 0, 0.0518, 0.1261], ["F", "8f", 0, 0.1359, 0.4937], ["F", "16g", 0.1269, 0.2408, 0.6608], ["F", "16g", 0.131, 0.1627, 0.9579]], "relaxed_in": "r²SCAN+rVV10", "starting_structure": "a calculated one from the Materials Cloud three-dimensional crystals database, as copied in the data set Massive Atomic Diversity"}, "values": {"mean_charges_e": {"Sb": 3.4, "Cl": 0.29, "F": -0.71}, "charges_of_unlike_sites_e": {"Cl1": 0.49, "Cl2": 0.19}, "mean_basin_volumes_Å3": {"Sb": 8.2, "Cl": 22.6, "F": 15.7}}, "ground_state": {"method": "r²SCAN+rVV10", "program": "our DFT code", "energy_above_hull_meV_per_atom": 0, "magnetic_order": "none"}, "run_times": {"this_property": ["Our DFT code, r²SCAN+rVV10 single point with Bader charges (40 atoms, 75 k-points): 16 s on 16 vCPUs (AMD EPYC)."]}}